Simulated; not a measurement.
{"formula": "MgCdTe2", "space_group": "P-4m2", "property": "point defect", "of": {"defect": "Cd on Mg's site"}, "method": {"name": "HSE06 supercell at one k-point, with the atoms held where r²SCAN+rVV10 left them after a search in PBEsol, and corrected for its size", "program": "VASP 6.6.1, with our DFT code for the band gap and the permittivities, and pydefect 0.10.1 for the correction", "known_error": "This sort of defect wasn't checked systematically, but donors' levels deeper than 0.1 eV were 0.3 eV from measured ones on average, and anion vacancies' 0.5 eV."}, "notes": ["Charges from +2 to −2 were calculated, in a supercell of 48 atoms whose images lie 12.1 Å apart. There, at one mean-value k-point, away from Γ, VASP relaxed 16 defect structures with PBEsol, and then, with r²SCAN+rVV10, the best at each charge that the defect held. A relaxation stops, often at its first step in the second functional, once it is predicted to gain under 4 meV more in the first or 8 meV in the second, and that gain is counted. One that runs out of steps may have up to 50 meV left. The size correction (after Kumagai and Oba) uses a static permittivity of 8.6 to 8.7 by axis.", "An electron that might trap itself beside it wasn't sought. Only the nearest neighbours are listed, so longer bonds may be left out.", "The remaining notes are on the crystal's structure and ground state.", "The gap in r²SCAN+rVV10 is typically 20 to 30% too narrow, by our tests.", "With spin–orbit coupling a gap in r²SCAN+rVV10 is usually too narrow, so it needn't be nearer the real one than the gap without."], "values": {"host_band_gap_eV": 2.37, "stable_charges": [0], "transition_levels": []}, "structure": {"cell": {"a": 4.589, "c": 6.454}, "sites": [["Mg", "1a", 0, 0, 0], ["Cd", "1c", 0.5, 0.5, 0.5], ["Te", "2g", 0, 0.5, 0.2445]], "relaxed_in": "r²SCAN+rVV10", "starting_structure": "a calculated one from the Materials Project"}, "ground_state": {"method": "r²SCAN+rVV10", "program": "our DFT code", "energy_above_hull_meV_per_atom": 3, "magnetic_order": "none"}, "notes_on_the_results": {"notes": ["VASP then ran HSE06 on one of the defect's structures and on the perfect cell, with the atoms held. Those are the states that were stable in r²SCAN or might become so, and the hybrid hasn't tested any other charge. The valence-band top is the perfect cell's highest level, moved by r²SCAN's step from its k-point to the true top, and the gap of 2.4 eV is HSE06's by our DFT code. These values leave out spin–orbit coupling, which narrows the ground state's gap by 0.25 eV.", "The defect is neutral at every Fermi level, with no level found in the gap. No positive state was found to be stable in the gap. No negative state was found to be stable in the gap.", "Counting from the valence-band top, the study from r²SCAN+rVV10's energies, in the same gap, has no level in the gap.", "At a charge of 0, it has 4 Te at 2.80 Å, where Mg had 4 Te at 2.78 Å."]}, "run_times": {"this_property": ["Our DFT code, r²SCAN single point, 2 runs (4 atoms): 6 s (64 k-points) and 6 s (256 k-points) on 4 vCPUs (AMD EPYC).", "Our DFT code, r²SCAN single point with band energies, 3 runs (4 atoms): from 4 s (245 k-points, bands at 4 k-points) to 9 s (64 k-points, bands at 66 k-points) on 4 vCPUs, summing to 19 s.", "Our DFT code, HSE06 single point with band energies (4 atoms, 64 k-points, bands at 1 k-point): 11 s on 16 vCPUs (AMD EPYC).", "Our DFT code, r²SCAN DFPT Γ-point phonons, permittivity and Born charges with their ground state (4 atoms, 108 k-points, further k-points of its own for the field's response): 1.9 min on 4 vCPUs (Intel Xeon Platinum 8259CL).", "pydefect, finite-size charge corrections, 13 runs: 1 to 2 s each on 4 vCPUs, summing to 24 s.", "Its runs, timed or not, include those on the perfect crystal, and the semilocal search for the defect's structures."]}}